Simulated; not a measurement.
{"material": "amorphous SiO₂/largely crystalline HfO₂ with an oxide layer of 75% W and 25% Yb", "family": "dipole layers between amorphous silica and largely crystalline hafnia", "design": {"dopant": "W", "codopant": "Yb", "share": 25}, "added_cations_1e14_per_cm2": {"W": 5.44, "Yb": 1.81}, "method": "Learned potentials made this structure. NEP89 quenched the two films, and PET-MAD relaxed them, and then, with every mass set to 25 u, melted the middle of the stack at 5000 K, held it at 3200 K for 4.5 ps, cooled it to 1400 K in 9 ps and then to 100 K, and relaxed it. r²SCAN in VASP at 420 eV (PAW, Γ point, dipole correction) then relaxed it for up to 12 steps, towards 0.12 eV/Å. Atoms tagged 0 stayed where the potentials put them, and those tagged 2 moved as one body. A threshold shift is the vacuum step of a blank, which is the same stack with a layer of HfO₂, less this stack's. The learned potential is poor for open 4f shells, so it melted Lu in place of Yb, and only the DFT relaxation tells the two apart. There Yb is trivalent, with its 4f electrons held in the core, so their levels are left out of the gap. Our DFT code has no PAW file of Eu, Gd or Yb with 4f in the core, so VASP calculated these cells. The undoped ones are our DFT code's.", "check_against_measurements": "This method missed its check: for six elements, differences between mean shifts were 0.32 V off, where 0.25 was allowed and predicting no change gives 0.44. That supports a large change's direction, and not its size. The other quantities are unchecked. No measured shift was compared for W. No measured shift was compared for Yb.", "limits": "There is no silicon channel, gate metal or fixed charge, and the layer was put at the interface by hand. The potentials have no explicit long-range electrostatics. PET-MAD's energies favour large dipoles more than r²SCAN's do, so it probably exaggerates differences between layers. The slab's free faces can set its gap. The melt's height is fixed by an assumed volume for each oxide, which the added thickness mostly repeats.", "note": "This is one small glass. Its step scatters from glass to glass by 0.6 to 1.2 V, depending on the layer, so only the mean of many is a prediction. A state's shares are of its weight inside VASP's PAW spheres, and another division would give other shares.", "zero_of_the_shifts": "The blank only adds HfO₂ to HfO₂, which should shift nothing, yet its vacuum step lies 0.26 ± 0.05 V from that of the stack with no layer, for an unknown cause. So the zero of these shifts is unsure by about that much, and those from the blank were mostly more negative than the measured ones. This layer's mean shift is negative from the blank and positive from the stack with no layer, so the calculation doesn't show which way it moves a threshold.", "threshold_shift_of_all_cells_V": {"mean": -0.183, "standard_error": 0.09, "cells": 126, "mean_from_the_stack_with_no_layer": 0.083}, "r2SCAN": {"vacuum_step_hafnia_less_silica_eV": -1.159, "slab_gap_eV": 2.184, "highest_filled_state_shares": {"O": 0.95, "Si": 0.01, "Hf": 0.0, "W": 0.0, "Yb": 0.04}, "lowest_empty_state_shares": {"O": 0.19, "Si": 0.0, "Hf": 0.08, "W": 0.73, "Yb": 0.0}, "threshold_shift_V": 0.363, "largest_force_left_eV_per_angstrom": 0.202, "dopants": {"W": {"effective_coordination_number": 4.58, "oxygen_bond_angstrom": 1.841, "share_of_its_oxygens_on_Si": 0.03, "share_of_its_oxygens_on_Hf": 0.72}, "Yb": {"effective_coordination_number": 5.48, "oxygen_bond_angstrom": 2.195, "share_of_its_oxygens_on_Si": 0.4, "share_of_its_oxygens_on_Hf": 0.1}}, "Si_O_Si_bridges": 45, "oxygens_on_one_Si": 6, "O_O_bonds": 0}, "structure_from_the_learned_potentials": {"cell_angstrom": [10.5, 10.5, 30.0], "elements": "O Si O O Si O O O Si O O O Si Si O O Si O O Si Si Si O O O O O O O Si Si O O Si O Si Si O Si O O O O O O O Si O O Si O Si O Si O Si O O O Si O O O Si O O Si Si O O O O O O Hf O O Hf O Hf O Hf O O Hf O O O O O O Hf O O Hf Hf O O Hf O Hf O O O O O O Hf Hf Hf O Hf O Hf Hf O Hf O O O O Hf O O O Hf Hf O O Hf O O O Hf O O Hf O O O Hf O O O O O W O O O O O W O W O O O W O O O O O O Yb O Yb O W O O W", "tags": "11101001111001111000000001101101110011010000100011111010011010010000101122212222121121212211212111112211211111222112112211221221122212111222122111111111111111111111111111111", "positions_angstrom": [[0.518, 6.794, 11.909], [8.153, 1.127, 12.156], [6.054, 6.23, 8.951], [5.727, 4.44, 7.153], [4.354, 8.613, 11.342], [9.86, 3.636, 5.753], [4.069, 10.345, 7.491], [7.973, 7.718, 13.367], [9.133, 3.757, 13.264], [6.839, 3.728, 9.427], [5.754, 8.19, 12.057], [3.89, 1.062, 5.149], [5.192, 7.603, 5.937], [3.498, 1.089, 11.385], [0.818, 5.082, 9.923], [3.281, 5.705, 8.944], [1.695, 6.13, 9.078], [2.062, 2.992, 5.502], [9.553, 6.292, 5.911], [6.739, 4.906, 8.31], [4.602, 10.347, 5.946], [10.162, 10.208, 6.379], [0.714, 2.523, 7.689], [4.682, 3.587, 5.065], [3.867, 2.398, 7.408], [7.416, 10.242, 12.646], [8.073, 2.078, 15.356], [0.279, 1.008, 5.581], [8.738, 2.102, 8.658], [8.356, 8.532, 9.144], [3.622, 2.554, 5.788], [1.693, 7.572, 9.778], [3.986, 2.285, 12.271], [7.287, 8.662, 12.29], [6.201, 0.14, 6.114], [4.479, 6.776, 8.781], [1.419, 8.009, 11.346], [0.458, 1.434, 10.133], [4.22, 1.172, 8.433], [3.318, 1.27, 9.749], [7.399, 4.626, 5.177], [4.439, 8.884, 5.239], [8.222, 4.952, 7.624], [5.248, 6.187, 5.142], [5.855, 1.401, 8.754], [1.017, 6.368, 7.618], [5.783, 4.693, 5.56], [9.318, 7.638, 8.246], [2.934, 8.135, 11.972], [0.578, 5.183, 11.567], [1.965, 0.874, 12.07], [0.553, 0.429, 11.411], [8.048, 2.588, 12.827], [8.778, 4.847, 6.077], [4.362, 10.22, 11.426], [7.301, 9.563, 6.616], [8.658, 9.953, 5.838], [1.777, 4.483, 12.306], [0.61, 9.389, 10.972], [10.303, 7.266, 7.002], [7.504, 1.315, 10.694], [10.142, 0.188, 7.933], [4.367, 7.405, 7.307], [7.22, 2.138, 9.342], [7.586, 9.566, 8.219], [0.325, 8.695, 6.348], [10.347, 1.604, 8.7], [0.586, 2.57, 6.074], [10.454, 3.063, 13.899], [6.732, 8.081, 6.214], [8.052, 8.443, 10.669], [4.453, 8.002, 9.836], [8.737, 9.449, 22.921], [5.238, 6.726, 23.12], [1.738, 8.2, 24.506], [4.943, 7.667, 18.165], [3.479, 1.804, 24.93], [10.484, 0.364, 23.4], [5.231, 4.196, 22.923], [10.484, 5.612, 23.407], [7.099, 5.361, 21.164], [5.24, 8.199, 24.51], [3.418, 5.388, 21.112], [4.969, 1.18, 15.452], [6.985, 0.362, 23.407], [3.361, 0.057, 21.154], [6.983, 1.802, 24.935], [10.452, 2.794, 21.026], [10.488, 9.495, 24.873], [1.735, 6.725, 23.118], [9.135, 7.667, 19.234], [8.702, 3.904, 20.841], [1.734, 1.476, 23.114], [8.427, 4.83, 14.28], [8.732, 2.948, 24.511], [1.707, 9.22, 20.735], [3.604, 2.885, 21.033], [5.328, 5.467, 19.31], [7.036, 1.333, 19.684], [9.009, 5.298, 19.29], [1.732, 2.948, 24.507], [6.991, 9.495, 24.883], [5.882, 6.761, 15.072], [8.807, 0.031, 19.415], [3.487, 7.056, 24.93], [1.866, 1.402, 15.12], [1.388, 5.14, 19.354], [5.322, 4.029, 20.786], [3.199, 0.178, 15.944], [3.475, 6.449, 19.264], [10.484, 1.801, 24.931], [3.485, 5.612, 23.405], [8.736, 6.726, 23.119], [3.729, 1.479, 19.407], [1.799, 3.78, 20.857], [8.734, 1.479, 23.118], [7.182, 6.452, 19.099], [3.225, 3.168, 17.985], [3.49, 9.498, 24.881], [10.489, 7.053, 24.934], [10.438, 5.379, 21.335], [8.745, 9.149, 20.794], [5.243, 9.446, 22.925], [5.235, 1.475, 23.121], [3.22, 0.464, 17.799], [8.738, 8.199, 24.508], [6.984, 5.611, 23.408], [0.966, 10.192, 19.217], [0.024, 7.91, 21.21], [3.484, 0.362, 23.404], [6.975, 4.244, 24.884], [1.741, 9.447, 22.92], [5.427, 2.615, 19.312], [5.232, 2.95, 24.509], [7.005, 2.802, 21.186], [10.448, 0.058, 21.334], [5.223, 9.234, 20.816], [8.726, 4.198, 22.926], [6.989, 7.052, 24.935], [1.732, 4.197, 22.924], [7.945, 6.55, 15.058], [10.477, 4.244, 24.88], [3.48, 4.247, 24.881], [6.926, 1.173, 17.651], [0.814, 3.924, 16.561], [1.478, 7.54, 19.257], [2.531, 4.256, 16.768], [8.75, 2.452, 19.399], [1.62, 9.207, 16.158], [3.578, 8.088, 20.502], [1.713, 2.014, 19.74], [4.169, 8.869, 15.637], [6.479, 2.013, 16.152], [9.721, 10.37, 15.288], [0.017, 6.541, 19.839], [9.613, 4.554, 11.911], [5.319, 0.079, 19.444], [3.225, 3.989, 15.164], [5.512, 7.956, 16.396], [9.722, 7.419, 15.587], [6.078, 3.634, 16.547], [0.786, 8.843, 13.507], [10.488, 1.599, 17.809], [6.794, 9.09, 16.327], [2.956, 5.943, 17.31], [2.323, 2.909, 13.497], [7.053, 10.472, 21.32], [10.282, 1.939, 15.69], [6.881, 8.091, 20.335], [10.443, 1.298, 19.532], [7.333, 6.58, 17.144], [9.734, 0.729, 12.256], [0.195, 8.908, 15.137]]}, "structure_after_r2SCAN": {"cell_angstrom": [10.5, 10.5, 30.0], "elements": "O Si O O Si O O O Si O O O Si Si O O Si O O Si Si Si O O O O O O O Si Si O O Si O Si Si O Si O O O O O O O Si O O Si O Si O Si O Si O O O Si O O O Si O O Si Si O O O O O O Hf O O Hf O Hf O Hf O O Hf O O O O O O Hf O O Hf Hf O O Hf O Hf O O O O O O Hf Hf Hf O Hf O Hf Hf O Hf O O O O Hf O O O Hf Hf O O Hf O O O Hf O O Hf O O O Hf O O O O O W O O O O O W O W O O O W O O O O O O Yb O Yb O W O O W", "tags": "11101001111001111000000001101101110011010000100011111010011010010000101122212222121121212211212111112211211111222112112211221221122212111222122111111111111111111111111111111", "positions_angstrom": [[0.492, 6.636, 11.865], [8.174, 1.028, 12.14], [6.062, 6.233, 8.941], [5.727, 4.44, 7.153], [4.357, 8.521, 11.366], [9.86, 3.636, 5.753], [4.069, 10.345, 7.491], [8.015, 7.614, 13.337], [9.258, 3.603, 13.23], [6.836, 3.718, 9.422], [5.766, 8.111, 12.078], [3.89, 1.062, 5.149], [5.192, 7.603, 5.937], [3.528, 1.017, 11.387], [0.873, 4.958, 9.861], [3.3, 5.685, 8.91], [1.708, 6.094, 9.076], [2.062, 2.992, 5.502], [9.553, 6.292, 5.911], [6.739, 4.906, 8.31], [4.602, 10.347, 5.946], [10.162, 10.208, 6.379], [0.714, 2.523, 7.689], [4.682, 3.587, 5.065], [3.867, 2.398, 7.408], [7.424, 10.158, 12.644], [8.319, 1.846, 15.368], [0.279, 1.008, 5.581], [8.735, 2.092, 8.662], [8.353, 8.521, 9.144], [3.622, 2.554, 5.788], [1.71, 7.475, 9.867], [4.068, 2.19, 12.279], [7.303, 8.576, 12.28], [6.201, 0.14, 6.114], [4.479, 6.776, 8.781], [1.392, 7.948, 11.462], [0.474, 1.438, 10.124], [4.22, 1.172, 8.433], [3.342, 1.226, 9.763], [7.399, 4.626, 5.177], [4.439, 8.884, 5.239], [8.222, 4.952, 7.624], [5.248, 6.187, 5.142], [5.854, 1.397, 8.762], [1.017, 6.368, 7.618], [5.783, 4.693, 5.56], [9.318, 7.638, 8.246], [2.971, 7.996, 12.006], [0.64, 5.046, 11.498], [1.982, 0.847, 12.052], [0.591, 0.378, 11.348], [8.116, 2.466, 12.87], [8.778, 4.847, 6.077], [4.342, 10.129, 11.465], [7.301, 9.563, 6.616], [8.658, 9.953, 5.838], [1.86, 4.39, 12.262], [0.701, 9.36, 10.852], [10.303, 7.266, 7.002], [7.504, 1.292, 10.7], [10.142, 0.188, 7.933], [4.367, 7.405, 7.307], [7.22, 2.127, 9.35], [7.586, 9.566, 8.219], [0.325, 8.695, 6.348], [10.347, 1.604, 8.7], [0.586, 2.57, 6.074], [10.585, 2.906, 13.86], [6.732, 8.081, 6.214], [8.047, 8.421, 10.672], [4.467, 7.991, 9.838], [8.921, 9.038, 22.808], [5.421, 6.316, 23.008], [1.922, 7.79, 24.394], [5.315, 7.349, 18.255], [3.663, 1.394, 24.817], [10.668, -0.047, 23.287], [5.414, 3.786, 22.811], [10.668, 5.202, 23.294], [7.271, 4.956, 21.094], [5.424, 7.789, 24.398], [3.576, 5.005, 20.993], [5.207, 0.876, 15.258], [7.169, -0.048, 23.295], [3.55, -0.327, 21.06], [7.167, 1.391, 24.822], [10.617, 2.402, 20.917], [10.671, 9.085, 24.761], [1.919, 6.315, 23.006], [9.331, 7.309, 19.155], [8.867, 3.514, 20.735], [1.918, 1.066, 23.002], [8.601, 4.724, 14.229], [8.915, 2.538, 24.398], [1.91, 8.825, 20.656], [3.788, 2.517, 20.947], [5.541, 5.069, 19.239], [7.213, 0.949, 19.578], [9.142, 4.926, 19.229], [1.916, 2.537, 24.395], [7.174, 9.085, 24.771], [6.004, 6.429, 15.09], [8.99, -0.348, 19.31], [3.671, 6.645, 24.817], [2.077, 1.222, 15.042], [1.464, 4.705, 19.21], [5.508, 3.62, 20.687], [3.427, -0.025, 15.795], [3.765, 6.129, 19.23], [10.668, 1.39, 24.818], [3.669, 5.202, 23.292], [8.92, 6.316, 23.007], [3.908, 1.1, 19.351], [1.974, 3.397, 20.733], [8.918, 1.068, 23.005], [7.358, 6.1, 19.043], [3.356, 2.952, 18.072], [3.673, 9.088, 24.769], [10.672, 6.643, 24.822], [10.637, 4.968, 21.241], [8.948, 8.772, 20.698], [5.426, 9.036, 22.812], [5.419, 1.064, 23.008], [3.42, 0.286, 17.634], [8.922, 7.789, 24.395], [7.168, 5.201, 23.296], [1.161, 9.772, 19.137], [0.203, 7.519, 21.148], [3.668, -0.048, 23.292], [7.159, 3.834, 24.772], [1.925, 9.037, 22.808], [5.606, 2.221, 19.229], [5.415, 2.54, 24.397], [7.185, 2.408, 21.08], [10.632, -0.346, 21.239], [5.447, 8.852, 20.712], [8.91, 3.788, 22.814], [7.173, 6.642, 24.823], [1.916, 3.786, 22.812], [8.102, 6.424, 14.993], [10.661, 3.834, 24.768], [3.664, 3.837, 24.769], [7.046, 0.761, 17.55], [0.948, 3.673, 16.531], [1.722, 7.135, 19.255], [2.665, 4.031, 16.831], [8.916, 2.073, 19.288], [1.887, 8.948, 15.782], [3.8, 7.716, 20.476], [1.905, 1.589, 19.72], [4.456, 8.651, 15.798], [6.677, 1.696, 16.074], [9.962, 10.168, 15.096], [0.205, 6.156, 19.761], [9.707, 4.333, 11.838], [5.488, -0.299, 19.352], [3.403, 3.762, 15.24], [5.798, 7.645, 16.422], [9.94, 7.238, 15.434], [6.208, 3.281, 16.557], [0.88, 8.605, 13.159], [10.737, 1.237, 17.731], [7.189, 8.657, 16.134], [3.163, 5.736, 17.31], [2.44, 2.847, 13.481], [7.24, 10.096, 21.209], [10.507, 1.743, 15.64], [7.111, 7.701, 20.33], [10.62, 0.909, 19.45], [7.552, 6.262, 17.093], [9.742, 0.585, 12.184], [0.391, 8.69, 14.86]]}, "run_times": ["melt and quench of 2 cells with the learned potential PET-MAD, 64 runs (173 atoms): 2,274 to 6,916 s each on 4 vCPUs (AMD EPYC, Intel Xeon).", "r²SCAN relaxation in VASP, 128 runs (173 atoms): 1,358 to 14,206 s each on 16 vCPUs (AMD EPYC, Intel Xeon).", "HSE06 single point in VASP, 4 runs (173 atoms): 2,264 to 3,886 s each on 16 vCPUs (AMD EPYC, Intel Xeon)."]}